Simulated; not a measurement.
{"formula": "HfIr2Au", "space_group": "P4/mmm", "property": "plasma frequency and Fermi velocity", "method": {"name": "r²SCAN", "program": "The DFT code and BoltzTraP2 26.3.1", "known_error": "In our tests on 28 metals, its plasma frequencies missed the measured ones by 13% in the median and were mostly too high, most of all in the magnets Fe and FeSn, at 1.7 and 2.6 times the measured."}, "notes": ["BoltzTraP2 interpolated the bands from 294 irreducible k-points. The sums over the Fermi surface are at 300 K, without spin–orbit coupling. The plasma frequency is Drude's, unscreened. All electrons are taken to have one mean free path λ, which isn't calculated. Correlations that make electrons heavier are left out."], "structure": {"cell": {"a": 4.075, "c": 3.85}, "sites": [["Hf", "1a", 0, 0, 0], ["Ir", "2e", 0, 0.5, 0.5], ["Au", "1c", 0.5, 0.5, 0]], "relaxed_in": "r²SCAN", "starting_structure": "a calculated one from the Alexandria database"}, "values": {"plasma_frequency_eV": 4.32, "rms_fermi_velocity_1e5_m_per_s": 3.81, "resistivity_times_mean_free_path_1e-16_ohm_m2": 11.3, "lowest_plasma_frequency_eV": 3.85, "highest_plasma_frequency_eV": 4.53, "resistivity_times_mean_free_path_along_best_axis_1e-16_ohm_m2": 10.5, "resistivity_times_mean_free_path_along_worst_axis_1e-16_ohm_m2": 13.2}, "ground_state": {"method": "r²SCAN", "program": "dft", "energy_above_hull_meV_per_atom": 93, "magnetic_order": "none"}, "notes_on_the_results": {"notes": ["The plasma frequency is 4.53 eV in the ab plane and 3.85 along c, with a root mean square of 4.32. On their own k-mesh, these sums have 0.79 states per eV and atom at the Fermi level.", "The resistivity times λ is 10.5 × 10⁻¹⁶ Ω m² in the ab plane and 13.2 along c, with a harmonic mean of 11.3."]}, "run_times": {"this_property": ["r²SCAN single point with band energies, 3 runs (4 atoms, 686 k-points): from 19 s (bands at 120 k-points) to 27 s (bands at 294 k-points) on 4 vCPUs (Intel Xeon), summing to 67 s.", "BoltzTraP2, band interpolation and Boltzmann transport, 2 runs (4 atoms): 9 s (6 bands, 120 irreducible k-points) and 13 s (7 bands, 294 irreducible k-points) on 4 vCPUs (AMD EPYC).", "Together these used 5.9 vCPU-minutes."]}}